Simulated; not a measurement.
{"series": "Selective deposition: a molecule's loss from a layer of HCOOH [formic acid] on each surface, by heat", "what_changes": "the surface", "about": "These values are gathered from the members' own records, and the series may have further members that aren't given here. A pair of members is compared in the methods that have both. The methods disagree on it if two put it in opposite orders, each by more than any stated margin, and it's otherwise too close to tell if one is within that margin. Signs are counted likewise. A percentage is null where the mean size is within the margin. Agreement between methods doesn't show that they're right.", "quantities": [{"quantity": "the energy of the fastest reaction's top, from the reactants, in eV", "methods_and_checks": ["Each member is the first loss from one small, full layer, of a molecule from its better-held half (or of the nearest pairs, for a disulfide). A molecule's going back as it came is left out of the losses by heat. Which sorts were searched depends on what lies near those molecules, such as a proton of the face's, so a difference between members may be their packings' doing. A lower path, or another reaction altogether, may exist. Plane-wave PAW DFT on slabs in the DFT code. Learned potentials proposed the structures, r²SCAN+rVV10 converged them, and any other method is a single point on those. Energies have no zero-point terms. The fastest of the searched reactions is taken for each member, by transition-state theory at 250 °C and 10 Pa, so its sort can change along the series. No rate can exceed the gas's collisions with a site. A star marks what is bound to the surface, and an amorphous face is one small patch, whose sites may not be typical. A product can fall back until its by-product leaves, or until a further step uses it up, which is assumed to take a second. An H atom that splits off an arriving molecule on a metal is assumed not to return. This method's transition states missed our check against measurements: r²SCAN+rVV10 put 18 of 19, mostly of small molecules on silicon and metals, lower against the gas than experiments do, and was off by 0.38 eV on average (76% of their mean size, or 3.7 decades in a rate at 250 °C), and rev-vdW-DF2 by 0.30 eV (59%). A second check judged r²SCAN+rVV10's mean errors by pass marks that we fixed beforehand. Its measurements are mostly of small molecules, and its desorptions mostly of weakly bound ones, near 200 K. The 55 free-energy barriers to desorption from metals were 22% off, mostly too high, which passes, but is no better than guessing one value for all (rev-vdW-DF2 was 30% off, mostly too low, and misses). Without Au and Ag r²SCAN+rVV10's error is 32%, which would miss. The 31 on bare oxides and graphite were 18% off, which passes (rev-vdW-DF2 was 29% off, and misses). The 20 prefactors of desorption were 1.5 decades off, mostly too high, which only just passes, but is no better than guessing one value for all. The 16 free-energy barriers to a first reaction on metals were 26% off, mostly too low, which misses (rev-vdW-DF2 was 26% off, mostly too low, and misses). The 14 free-energy barriers to a layer's decomposition on metals were 51% off, mostly too high, which misses, and is no better than guessing one value for all (rev-vdW-DF2 was 50% off, and misses). The worst was four times too high, in a perfect layer that left its fragments no free site, and 3 more layers gave no value. The 10 chances that a precursor reacts at a collision were 4.2 decades off, too high in 8, which misses, and is no better than guessing one value for all (rev-vdW-DF2 was 4.0 decades off, too high in 8, and misses). About half of those references are our estimates from the dose that saturates a face, whereas the calculation is for its best site. The 12 chances that H₂ or CH₄ reacts at a collision with a metal were 1.6 decades off, too high in 12, which passes (rev-vdW-DF2 was 1.0 decades off, too high in 10, and passes). The 43 full layers' densities were 27% off, which misses. On metals the outcome was right for 42 of 43 molecules that react on heating, and 18 of 27 that leave whole, which misses. Another 5 of its slowest cases hadn't ended. No rate was checked for a precursor of Mo, Ru or Hf, on a native oxide, or for any precursor on a layer. These are calculated steps on ideal slabs, and no forecast of whether or where a film grows, even where the methods agree. A rule that we built on such steps called 22 of 50 published cases of selective deposition rightly (44%), where always saying “no selectivity” gets 25."], "members": [{"member": "amorphous Al₂O₃ with 7.2 OH per nm²", "note": "CHO₂* + H* → HCOOH. In r²SCAN+rVV10 its products lie 0.44 eV above that top, which can matter more to its rate. The layer is crowded, in that its weakest molecule gains 0.6 eV less than a lone one in r²SCAN+rVV10. Any one molecule's loss can relieve that, so a fast loss may only thin the layer. ", "rev-vdW-DF2": 0.97, "optB88-vdW": 0.99, "HSE06-D3(BJ)": 1.06, "ωB97M-V": 1.1}, {"member": "amorphous Si₃N₄ with 4.3 NH₂ and 4.3 NH per nm²", "note": "CHO₂* + H* → HCOOH. The path rises to its products with no saddle. The layer is crowded, in that its weakest molecule gains 0.3 eV less than a lone one in r²SCAN+rVV10. Any one molecule's loss can relieve that, so a fast loss may only thin the layer."}, {"member": "bare Cu(111)", "note": "CHO₂* → H* + CO₂. A stretch of its way has no located saddle, and a higher one may lie there. Its cell is the wider one.", "r²SCAN+rVV10": 0.96, "rev-vdW-DF2": 0.86, "optB88-vdW": 0.91}, {"member": "bare Mo(110)", "note": "CHO₂* → H* + CO₂. A stretch of its way has no located saddle, and a higher one may lie there. In r²SCAN+rVV10 its products lie 0.43 eV above that top, which can matter more to its rate. Its cell is the wider one. In CHO₂* → CHO* + O* nothing was followed to the gas. Its products lie where the path ended, which may be far above their lowest places. So the molecule may decompose nearly as fast as it crosses that top.", "r²SCAN+rVV10": 1.57, "rev-vdW-DF2": 1.48, "optB88-vdW": 1.57}, {"member": "bare Ru(0001)", "note": "CHO₂* → H* + CO₂. A stretch of its way has no located saddle, and a higher one may lie there. Its cell is the wider one. In CHO₂* → CHO* + O* nothing was followed to the gas. Its products lie where the path ended, which may be far above their lowest places. So the molecule may decompose nearly as fast as it crosses that top.", "optB88-vdW": 1.1}, {"member": "bare TiN(100)", "note": "CHO₂* → H* + CO₂. A stretch of its way has no located saddle, and a higher one may lie there. In r²SCAN+rVV10 its products lie 0.72 eV above that top, which can matter more to its rate. Its cell is the wider one. In CHO₂* → CHO* + O* nothing was followed to the gas. Its products lie where the path ended, which may be far above their lowest places. So the molecule may decompose nearly as fast as it crosses that top.", "r²SCAN+rVV10": 2.19, "rev-vdW-DF2": 2.07, "optB88-vdW": 2.08}]}, {"quantity": "the fastest reaction's effective free-energy barrier G at 250 °C, in eV, such that its rate for a site is (kT/h) exp(−G/kT)"}]}